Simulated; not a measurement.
{"series": "on several surfaces: first Zr(NEtMe)₄ binds at X–H and loses NEtMe as HNEtMe; and in this step the radical OH replaces the grafted group's NEtMe, which leaves as a radical", "what_changes": "the surface", "about": "These values are gathered from the members' own records, and the series may have further members that aren't given here. A pair of members is compared in the methods that have both. The methods disagree on it if two put it in opposite orders, each by more than any stated margin, and it's otherwise too close to tell if one is within that margin. Signs are counted likewise. A percentage is null where the mean size is within the margin. Agreement between methods doesn't show that they're right.", "quantities": [{"quantity": "the reaction energy, in eV", "methods_and_checks": ["Plane-wave PAW DFT on slabs in the DFT code, with no zero-point terms. A learned potential proposed the structures, r²SCAN+rVV10 converged them, and any other method is a single point on those. This sort of step hasn't been checked against measurements. Where 17 of our saddles' energies from the gas were set against experiments, mostly for small molecules on silicon and metals, r²SCAN+rVV10 was off by 0.38 eV on average (70% of their mean size), and too low in 16. On the same structures the error was 0.30 eV (55%) in rev-vdW-DF2, 0.28 eV (51%) in RPBE. RPBE has no dispersion term, so can put a state that dispersion binds, as it does a large adsorbed molecule, far too high. The methods' agreement is therefore also counted without it."], "members": [{"member": "hydroxylated monoclinic ZrO₂(-111), with 4.5 bridging OH per nm²", "note": "Its own record lists a doubt.", "r²SCAN+rVV10": -1.93, "HSE06-D3(BJ)": -1.76, "rev-vdW-DF2": -2.03, "RPBE": -3.08, "ωB97M-V": -1.77}, {"member": "α-cristobalite SiO₂(101) with 4.9 single silanols per nm²", "r²SCAN+rVV10": -1.76, "HSE06-D3(BJ)": -1.66, "rev-vdW-DF2": -1.8, "RPBE": -2.37, "ωB97M-V": -1.64}], "agreement": {"margin": 0.03, "all methods but RPBE": {"on_each_member's_sign": {"agree": 2, "disagree": 0}, "on_each_pair's_order": {"agree": 1, "disagree": 0}}, "all methods": {"on_each_member's_sign": {"agree": 2, "disagree": 0}, "on_each_pair's_order": {"agree": 1, "disagree": 0}}, "HSE06-D3(BJ) against r²SCAN+rVV10": {"on_each_member's_sign": {"agree": 2, "disagree": 0}, "on_each_pair's_order": {"agree": 1, "disagree": 0}, "mean_difference": 0.135, "mean_absolute_difference_as_percent_of_the_mean_size": 7.3, "mean_absolute_difference_in_changes_between_members_as_percent_of_their_mean_size": 41.2}, "rev-vdW-DF2 against r²SCAN+rVV10": {"on_each_member's_sign": {"agree": 2, "disagree": 0}, "on_each_pair's_order": {"agree": 1, "disagree": 0}, "mean_difference": -0.07, "mean_absolute_difference_as_percent_of_the_mean_size": 3.8, "mean_absolute_difference_in_changes_between_members_as_percent_of_their_mean_size": 35.3}, "ωB97M-V against r²SCAN+rVV10": {"on_each_member's_sign": {"agree": 2, "disagree": 0}, "on_each_pair's_order": {"agree": 1, "disagree": 0}, "mean_difference": 0.14, "mean_absolute_difference_as_percent_of_the_mean_size": 7.6, "mean_absolute_difference_in_changes_between_members_as_percent_of_their_mean_size": 23.5}, "RPBE against r²SCAN+rVV10": {"on_each_member's_sign": {"agree": 2, "disagree": 0}, "on_each_pair's_order": {"agree": 1, "disagree": 0}, "mean_difference": -0.88, "mean_absolute_difference_as_percent_of_the_mean_size": 47.7, "mean_absolute_difference_in_changes_between_members_as_percent_of_their_mean_size": 317.6}}}]}